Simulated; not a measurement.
{"formula": "Ti2V4O9", "space_group": "P-3c1", "property": "magnetic ground state among collinear orders", "method": {"name": "r²SCAN+U (U = 1.4 eV on Ti and 1 eV on V)", "program": "dft", "known_error": "On oxides and halides with a U in our tests, it told rightly whether a magnet has a net moment or is an antiferromagnet in 158 of 184, missed measured ordered moments by 0.3 μB on average, and gave an order to 10 of 11 that really have none. Its competing phases and elements may have used one too. Put on one zero, their energies agreed within 0.13 meV per atom in nine of ten, but about one magnetic run in fifty ended in another state."}, "notes": ["The moments are spins alone, and a site's is that within a sphere whose radius is about 0.4 of its atom's shortest bond.", "A label such as V1 counts that element's sites, in the structure's order.", "In our tests on oxides, the gap in r²SCAN with a U missed measured ones by 0.5 eV on average, and was about as often too wide as too narrow."], "caution": "Some of these results are doubtful; see the notes after them.", "values": {"magnetic_order": "antiferromagnetic", "kind_of_order_is_decided_in_this_method": true, "net_moment_μB_per_formula_unit": 0.0, "site_moments_μB": {"V1": [1.85, -1.85], "V2": [1.67, -1.67]}, "list_of_orders": [{"order": "the ground state's order (spins opposed in none of the V1–V2 pairs at 2.66 Å, all of the V1–V1 pairs at 2.95 Å, all of the V2–V2 pairs at 3.50 Å, all of the V1–V2 pairs at 3.78 Å and none at 4.27 Å)", "energy_meV_per_magnetic_atom": -80}, {"order": "spins opposed in none of the V1–V2 pairs at 2.66 Å, all of the V1–V1 pairs at 2.95 Å, none of the V2–V2 pairs at 3.50 Å, all of the V1–V2 pairs at 3.78 Å and all at 4.27 Å", "energy_meV_per_magnetic_atom": -77}, {"order": "spins opposed in 1/4 of the V1–V2 pairs at 2.66 Å, all of the V1–V1 pairs at 2.95 Å, half of the V2–V2 pairs at 3.50 Å, 3/4 of the V1–V2 pairs at 3.78 Å and 1/4 at 4.27 Å", "energy_meV_per_magnetic_atom": -54}, {"order": "parallel spins", "energy_meV_per_magnetic_atom": 0}, {"order": "spins opposed in all of the V1–V2 pairs at 2.66 Å, all of the V1–V1 pairs at 2.95 Å, none of the V2–V2 pairs at 3.50 Å, none of the V1–V2 pairs at 3.78 Å and none at 4.27 Å", "energy_meV_per_magnetic_atom": 3.5}]}, "structure": {"cell": {"a": 5.069, "c": 13.889}, "sites": [["Ti", "4c", 0, 0, 0.1473], ["V", "4d", "1/3", "2/3", 0.01], ["V", "4d", "1/3", "2/3", 0.3179], ["O", "6f", 0.2983, 0, 0.25], ["O", "12g", 0.0223, 0.3453, 0.9142]], "relaxed_in": "r²SCAN+U (U = 1.4 eV on Ti and 1 eV on V)", "starting_structure": "a calculated one from the Alexandria database"}, "ground_state": {"method": "r²SCAN+U", "program": "dft", "energy_above_hull_meV_per_atom": 0}, "notes_on_the_results": {"notes": ["By their coarse meshes of k-points, the list's energies can be several meV off.", "Spins are parallel out to 2.67 Å, and opposed in all of the V1–V1 pairs at 2.94 Å and in all of the V2–V2 pairs at 3.48 Å. The spins form alternating (100) layers, 1.5 to 2.9 Å apart.", "This is the lowest state found from 53 collinear starts. The list's distances and energies, per V, are from rougher runs with fewer k-points, on the structure relaxed from parallel spins. With the two compared states relaxed and with the full k-points, this state lies 83 meV per V below parallel spins. The list leaves out further states, from −53 up.", "The electrons with a U may settle in several states, and this is the lowest that a search found in this cell."]}}